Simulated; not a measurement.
{"formula": "BaSr7", "space_group": "Fm-3m", "property": "orbital make-up of the electronic states", "method": {"name": "r²SCAN, with Löwdin's projections of the states", "program": "our DFT code", "known_error": "In our tests on 61 crystals, our DFT code and VASP agreed within 0.05 eV on a centre and 1 point on a share nine times in ten, but another choice of orbitals often changes a share by 10 to 60% of itself, and typically moves a centre by 0.1 eV, or by 0.3 for an early metal's d and 0.7 for a metal's p."}, "notes": ["Our DFT code projects the states on free atoms' orbitals, made orthogonal by Löwdin's method, and our own script averages over energy, so counts and shares are approximate.", "A shell's centre is the mean energy of the middle 80% of its filled states, over all its element's atoms, and its marks are the means around their 10% and 90% points. Its count includes its share of the bonds, so a formally empty shell has one too.", "Energies are from the Fermi level, and states are counted down to −17 eV. A shell may have gaps between its marks, so its centre is a mean and needn't be a level. Weight in a distant band can pull a mark far out, and the centre too.", "Densities of states are of both spins, and are converged to about 5%, except beside narrow peaks and in dips. Those at the Fermi level are averaged over about 0.1 eV, so beside a steep edge they take in its tail.", "The rest of the states lies in shells that aren't named, such as most elements' outer s, or in no orbital, as between the atoms. Most metals' empty p shells aren't projected on, so their neighbours' counts and shares take in part of that weight.", "The empty d shells of Ba and Sr are projected on for the shares, and not for the counts.", "The d shells of Ba and Sr are wide enough to take in part of the neighbours' states, so their weight at the Fermi level can be too high.", "These states are calculated without spin–orbit coupling, which would split Ba 5p."], "caution": "The crystal's structure or ground state is in some doubt; see the notes after the results.", "structure": {"cell": {"a": 12.33}, "sites": [["Ba", "4a", 0, 0, 0], ["Sr", "4b", 0.5, 0.5, 0.5], ["Sr", "24d", 0, 0.25, 0.25]], "relaxed_in": "r²SCAN", "starting_structure": "a calculated one from the Alexandria database"}, "values": {"filled_shells": {"Ba 5p": {"electrons_per_atom": 6.0, "centre_eV": -14.6, "lower_mark_eV": -14.7, "upper_mark_eV": -14.5}}, "states_at_the_fermi_level_per_eV_per_atom": 0.87, "mean_states_per_eV_per_atom_in_ranges_from_the_fermi_level": {"−1.5 to 0 eV": 0.85, "−0.3 to 0 eV": 0.71, "0 to 0.3 eV": 1.22, "0 to 1.5 eV": 1.67}, "shares_at_the_fermi_level_percent": {"Sr 4d": 71, "Ba 5d": 8, "the rest": 21}, "states_at_the_fermi_level_per_eV_per_atom_of_its_element": {"Ba 5d": 0.57, "Sr 4d": 0.71}}, "ground_state": {"method": "r²SCAN", "program": "our DFT code", "energy_above_hull_meV_per_atom": 0, "magnetic_order": "antiferromagnetic"}, "notes_on_the_results": {"notes": ["Within 1.5 eV of the Fermi level the density of states, per eV and atom and averaged over about 0.1 eV, is highest (2.05) at +1.10 eV. Within 1.5 eV of the Fermi level it is lowest (0.54) at −0.15 eV.", "The remaining notes are on the crystal's structure and ground state.", "DFT often gives a metal weak moments that the real one lacks, so this one's may not be real.", "In its magnetic order, a distortion strains the crystal by up to 0.8%, which is averaged out in the structure that is given."]}, "run_times": {"this_property": ["Our DFT code, r²SCAN single point with density of states, 4 runs (16 atoms, 5×5×5 k-mesh, 9×9×9 k-mesh for the density of states, spin-polarised): 4.9 to 10 min each on 16 vCPUs (AMD EPYC), summing to 28 min.", "Of these, the runs added for the analysis of the shells (methods run: r²SCAN) used 4.0 vCPU-hours.", "Of these, the runs added for the analysis of the Fermi level (methods run: r²SCAN) used 3.4 vCPU-hours.", "A calculation may also rest on runs that weren't added for it."]}}